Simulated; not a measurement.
{"formula": "Sc3Mn3Al7Si5", "space_group": "P6_3/mmc", "property": "surface energy and work function", "of": {"face": "(1 0 -1 1)", "terminations": ["4 Al, with 3 Si at 0.33 Å beneath it as cut", "Si, with Al at 0.21 Å beneath it as cut"]}, "method": {"name": "r²SCAN on a slab", "program": "dft"}, "notes": ["The slab's two sides differ, so its energy and stress are their means, and any pair of numbers is in the order of the terminations.", "The slab is bare and stoichiometric. A learned potential (PET-OMat) chose its cut and starting positions, from which r²SCAN relaxed it, with its middle held."], "caution": "Some of these results are doubtful; see the notes after them.", "structure": {"cell": {"a": 8.278, "c": 8.902}, "sites": [["Sc", "6h", 0.2005, 0.401, 0.25], ["Mn", "6g", 0.5, 0, 0], ["Al", "2b", 0, 0, 0.25], ["Al", "12k", 0.1643, 0.3286, 0.58], ["Si", "4f", "1/3", "2/3", 0.0374], ["Si", "6h", 0.5598, 0.1196, 0.25]], "relaxed_in": "r²SCAN", "starting_structure": "a measured one from the Crystallography Open Database", "slab": {"atoms": 72, "thickness_A": 11.2, "surface_cell": {"a": 8.28, "b": 12.16, "gamma": 70.1}}}, "values": {"mean_surface_energy_J_per_m2": null, "work_function_eV": null}, "ground_state": {"method": "r²SCAN", "program": "dft", "energy_above_hull_meV_per_atom": 9, "magnetic_order": "antiferromagnetic"}, "notes_on_the_results": {"notes": ["The slab, or the cell that it's set against, may not have kept the crystal's state of spins and orbitals. So its figures are unreliable, and none is given as a value.", "The cut breaks 13.7 Sc–Al (2.87 to 3.05 Å), 7.4 Al–Al (2.75 to 2.80 Å), 7.4 Sc–Si (2.68 to 2.83 Å), 6.3 Sc–Mn (3.12 Å), 5.3 Mn–Si (2.38 to 2.41 Å), 4.2 Al–Si (2.61 to 2.64 Å), 4.2 Mn–Al (2.51 Å) and 2.1 Sc–Sc (3.30 Å) bonds per nm², besides 1.1 Al–Al (3.03 Å) contacts, for the two new faces together.", "The remaining notes are on the crystal's structure and ground state.", "DFT often gives a metal weak moments that the real one lacks, so this one's may not be real."], "on_the_method": {"known_error": "None applies, since it gives no value."}}, "run_times": {"this_property": ["The learned potential PET-OMat, first guess at the structure, which DFT may not use (36 atoms): 7 s on 4 vCPUs (AMD EPYC).", "The learned potential PET-OMat, screening and relaxations of candidate slabs, 4 runs: from 35 s (at most 96 atoms, 1 face) to 6.9 min (at most 200 atoms, 10 faces) on 16 vCPUs (AMD EPYC), summing to 10 min.", "r²SCAN relaxation in a fixed cell, 3 runs (72 atoms, 25 k-points, spin-polarised, cell with vacuum): from 10 s (7 steps) to 32 s (8 steps) on one H100 GPU, summing to 62 s.", "r²SCAN relaxation in a fixed cell, 2 runs (72 atoms, 15 k-points, spin-polarised, cell with vacuum): 6.1 min (6 steps) and 7.2 min (7 steps) on 16 vCPUs (AMD EPYC).", "r²SCAN single point, 7 runs (spin-polarised): from 43 s (36 atoms, 392 k-points) to 7.0 min (72 atoms, 49 k-points, cell with vacuum) on 16 vCPUs, summing to 30 min.", "r²SCAN single point (72 atoms, 49 k-points, spin-polarised, cell with vacuum): 13 s on one H100 GPU.", "Together these used 14 vCPU-hours and 75 s of an H100.", "These runs were for 5 cuts of its faces together."]}}